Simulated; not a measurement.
{"material": "amorphous SiO₂/largely crystalline HfO₂ with an oxide layer of 50% In and 50% U", "family": "dipole layers between amorphous silica and largely crystalline hafnia", "design": {"dopant": "U", "codopant": "In", "share": 50}, "added_cations_1e14_per_cm2": {"In": 3.63, "U": 3.63}, "method": "Learned potentials made this structure. NEP89 quenched the two films, and PET-MAD relaxed them, and then, with every mass set to 25 u, melted the middle of the stack at 5000 K, held it at 3200 K for 4.5 ps, cooled it to 1400 K in 9 ps and then to 100 K, and relaxed it. r²SCAN at 500 eV (PAW, Γ point, dipole correction) then relaxed it for up to 12 steps, towards 0.12 eV/Å. Atoms tagged 0 stayed where the potentials put them, and those tagged 2 moved as one body. The undoped stacks' and crystalline oxides' values were calculated beforehand in the DFT code, with the same PAW files. A threshold shift is the vacuum step of a blank, which is the same stack with a layer of HfO₂, less this stack's.", "check_against_measurements": "This method missed its check: for six elements, differences between mean shifts were 0.32 V off, where 0.25 was allowed and predicting no change gives 0.44. That supports a large change's direction, and not its size. The other quantities are unchecked. No measured shift was compared for In. No measured shift was compared for U.", "limits": "There is no silicon channel, gate metal or fixed charge, and the layer was put at the interface by hand. The potentials have no explicit long-range electrostatics. PET-MAD's energies favour large dipoles more than r²SCAN's do, so it probably exaggerates differences between layers. The slab's free faces can set its gap. The melt's height is fixed by an assumed volume for each oxide, which the added thickness mostly repeats.", "note": "This is one small glass. Its step scatters from glass to glass by 0.6 to 1.2 V, depending on the layer, so only the mean of many is a prediction. A state's shares are as the DFT code divides it among the atoms, and another division would give other shares.", "zero_of_the_shifts": "The blank only adds HfO₂ to HfO₂, which should shift nothing, yet its vacuum step lies 0.26 ± 0.05 V from that of the stack with no layer, for an unknown cause. So the zero of these shifts is unsure by about that much, and those from the blank were mostly more negative than the measured ones. This layer's mean shift is negative from the blank and positive from the stack with no layer, so the calculation doesn't show which way it moves a threshold.", "threshold_shift_of_all_cells_V": {"mean": -0.14, "standard_error": 0.062, "cells": 125, "mean_from_the_stack_with_no_layer": 0.115}, "r2SCAN": {"vacuum_step_hafnia_less_silica_eV": -1.98, "slab_gap_eV": 1.591, "highest_filled_state_shares": {"O": 0.94, "Si": 0.0, "Hf": 0.04, "In": 0.0, "U": 0.02}, "lowest_empty_state_shares": {"O": 0.12, "Si": 0.0, "Hf": 0.01, "In": 0.0, "U": 0.87}, "threshold_shift_V": 0.354, "largest_force_left_eV_per_angstrom": 0.094, "dopants": {"In": {"effective_coordination_number": 4.59, "oxygen_bond_angstrom": 2.108, "share_of_its_oxygens_on_Si": 0.56, "share_of_its_oxygens_on_Hf": 0.56}, "U": {"effective_coordination_number": 4.42, "oxygen_bond_angstrom": 2.036, "share_of_its_oxygens_on_Si": 0.14, "share_of_its_oxygens_on_Hf": 0.71}}, "Si_O_Si_bridges": 42, "oxygens_on_one_Si": 12, "O_O_bonds": 0}, "structure_from_the_learned_potentials": {"cell_angstrom": [10.5, 10.5, 30.0], "elements": "O Si O O O O O O O O O O O Si Si Si O O Si Si O O O O Si Si O Si Si O Si O Si O O O O Si O Si Si O O O Si O O O O O Si O O O O O O O Si O Si O Si O O Si Si Si Si O O O O Hf O O O Hf O O O Hf O O Hf O O Hf Hf O O Hf O O O O Hf O O O O Hf Hf O Hf O Hf Hf O Hf O O O Hf O O Hf O O Hf O O O Hf Hf O Hf O O O O Hf Hf O O Hf O O O O O Hf O O O O O In O O O O O O In O U In O O U In O O O O O O U U", "tags": "10011000111011110011001000001110011011000111110101101001111000011100110012112122211122112221111112212122222121121222112122112111221221122111222111111111111111111111111111", "positions_angstrom": [[3.77, 10.24, 14.411], [8.002, 7.991, 6.283], [7.133, 3.147, 7.654], [8.065, 6.444, 9.651], [1.429, 6.47, 11.031], [8.863, 3.274, 5.746], [6.727, 7.056, 5.896], [1.797, 2.548, 8.733], [0.493, 7.623, 13.31], [10.074, 5.224, 12.32], [5.026, 3.98, 12.705], [3.029, 1.208, 6.819], [10.272, 10.241, 12.172], [5.348, 10.186, 14.058], [9.81, 3.609, 12.233], [1.527, 2.067, 13.646], [7.755, 9.486, 5.621], [6.931, 1.698, 5.397], [5.208, 5.282, 11.814], [6.202, 7.037, 14.179], [6.109, 5.636, 8.029], [7.339, 0.576, 7.757], [10.31, 3.038, 10.749], [2.779, 5.827, 8.634], [5.842, 5.8, 6.442], [6.678, 1.872, 8.524], [9.803, 2.257, 8.202], [6.895, 0.259, 6.199], [4.613, 8.848, 9.644], [1.862, 5.508, 13.634], [0.878, 6.191, 12.545], [10.271, 7.116, 8.414], [10.006, 3.238, 6.883], [8.488, 4.323, 15.615], [5.235, 9.962, 10.646], [5.298, 10.439, 6.201], [6.164, 5.086, 10.532], [6.366, 0.498, 11.162], [10.113, 4.796, 7.329], [2.876, 5.554, 7.035], [8.895, 7.682, 9.072], [6.644, 1.804, 10.167], [5.912, 0.627, 12.764], [1.863, 8.82, 15.882], [8.972, 9.428, 11.613], [2.219, 9.557, 11.825], [8.03, 8.326, 7.867], [3.807, 5.726, 11.138], [1.516, 6.285, 6.45], [2.044, 4.728, 18.579], [1.171, 0.21, 11.46], [4.183, 9.732, 8.366], [7.861, 10.467, 11.133], [0.881, 2.665, 6.234], [4.234, 6.1, 6.311], [9.372, 8.647, 10.25], [5.356, 2.034, 18.779], [3.274, 8.031, 9.995], [2.8, 6.496, 10.15], [3.01, 3.944, 6.841], [10.464, 6.344, 6.99], [6.355, 4.455, 5.627], [4.367, 0.51, 7.404], [8.338, 8.527, 12.757], [0.702, 0.642, 9.961], [6.486, 6.234, 9.46], [2.219, 2.569, 7.153], [7.271, 3.165, 6.041], [0.376, 2.162, 9.465], [5.75, 7.684, 9.549], [9.401, 7.14, 5.984], [5.075, 1.674, 8.307], [7.182, 10.183, 20.368], [9.155, 10.084, 24.175], [3.738, 7.226, 20.849], [0.441, 7.12, 20.964], [5.654, 8.62, 22.782], [9.279, 6.05, 20.246], [2.155, 0.843, 22.595], [2.155, 3.368, 22.783], [7.405, 0.877, 24.551], [9.29, 0.371, 17.315], [9.366, 9.949, 19.163], [5.538, 7.867, 19.145], [7.404, 7.502, 23.072], [3.903, 6.128, 24.543], [4.218, 10.209, 20.333], [1.466, 4.683, 15.485], [2.155, 10.085, 24.176], [3.906, 8.936, 24.603], [9.153, 0.838, 22.592], [5.736, 1.102, 20.498], [2.202, 2.311, 18.911], [7.441, 2.154, 20.98], [2.565, 3.044, 14.392], [7.559, 7.358, 20.78], [2.478, 0.357, 16.319], [3.905, 0.878, 24.547], [2.155, 8.618, 22.784], [8.115, 1.758, 16.482], [5.655, 6.094, 22.59], [3.787, 3.628, 18.062], [3.904, 2.253, 23.076], [9.154, 3.363, 22.787], [5.655, 4.837, 24.172], [7.402, 3.688, 24.602], [3.903, 7.504, 23.073], [8.992, 0.953, 20.464], [7.404, 8.936, 24.598], [7.714, 8.644, 19.06], [2.115, 7.387, 18.672], [0.406, 3.685, 24.602], [9.508, 7.463, 18.758], [5.656, 10.086, 24.175], [9.156, 8.615, 22.784], [0.402, 6.126, 24.552], [0.191, 3.6, 18.534], [3.882, 2.134, 21.022], [9.158, 6.087, 22.591], [0.605, 7.899, 17.285], [2.149, 6.092, 22.593], [3.905, 3.687, 24.601], [4.039, 4.774, 20.107], [2.008, 5.954, 20.279], [0.404, 7.498, 23.077], [0.189, 3.02, 13.522], [3.676, 8.643, 19.201], [9.456, 1.971, 18.774], [0.405, 8.934, 24.603], [7.404, 6.129, 24.543], [8.801, 0.854, 14.115], [2.154, 4.836, 24.175], [7.404, 2.25, 23.077], [0.38, 1.74, 20.975], [8.3, 3.234, 12.676], [0.405, 2.25, 23.076], [5.654, 3.37, 22.781], [9.092, 4.861, 18.372], [1.348, 0.728, 14.57], [1.784, 9.672, 19.895], [5.657, 0.844, 22.594], [9.155, 4.835, 24.175], [0.402, 0.875, 24.547], [0.527, 3.379, 16.598], [1.793, 1.578, 12.13], [5.485, 5.999, 15.226], [5.602, 4.784, 18.02], [9.275, 8.13, 14.47], [0.298, 4.679, 20.363], [3.872, 9.857, 17.566], [6.116, 0.516, 15.213], [7.278, 4.919, 20.379], [7.697, 6.876, 14.861], [3.281, 4.648, 16.313], [4.405, 4.184, 14.6], [6.213, 3.278, 15.236], [7.425, 5.319, 16.728], [2.0, 9.141, 13.805], [5.864, 6.508, 12.686], [0.836, 0.344, 17.369], [2.306, 0.935, 20.342], [5.582, 0.715, 17.185], [3.744, 1.952, 16.741], [9.604, 9.001, 16.304], [7.263, 9.99, 17.63], [7.232, 6.88, 17.719], [5.775, 8.616, 14.122], [0.468, 6.324, 16.198], [5.684, 5.926, 20.162], [7.657, 2.185, 14.512]]}, "structure_after_r2SCAN": {"cell_angstrom": [10.5, 10.5, 30.0], "elements": "O Si O O O O O O O O O O O Si Si Si O O Si Si O O O O Si Si O Si Si O Si O Si O O O O Si O Si Si O O O Si O O O O O Si O O O O O O O Si O Si O Si O O Si Si Si Si O O O O Hf O O O Hf O O O Hf O O Hf O O Hf Hf O O Hf O O O O Hf O O O O Hf Hf O Hf O Hf Hf O Hf O O O Hf O O Hf O O Hf O O O Hf Hf O Hf O O O O Hf Hf O O Hf O O O O O Hf O O O O O In O O O O O O In O U In O O U In O O O O O O U U", "tags": "10011000111011110011001000001110011011000111110101101001111000011100110012112122211122112221111112212122222121121222112122112111221221122111222111111111111111111111111111", "positions_angstrom": [[3.691, 10.268, 14.276], [8.002, 7.991, 6.283], [7.133, 3.147, 7.654], [8.097, 6.42, 9.649], [1.425, 6.463, 10.918], [8.863, 3.274, 5.746], [6.727, 7.056, 5.896], [1.797, 2.548, 8.733], [0.491, 7.606, 13.164], [10.042, 5.275, 12.245], [5.154, 3.975, 12.712], [3.029, 1.208, 6.819], [10.287, 10.213, 12.151], [5.269, 10.267, 13.915], [9.792, 3.668, 12.127], [1.48, 2.064, 13.486], [7.755, 9.486, 5.621], [6.931, 1.698, 5.397], [5.213, 5.26, 11.762], [6.062, 7.112, 14.08], [6.109, 5.636, 8.029], [7.339, 0.576, 7.757], [10.318, 3.072, 10.694], [2.779, 5.827, 8.634], [5.842, 5.8, 6.442], [6.678, 1.872, 8.524], [9.803, 2.257, 8.202], [6.895, 0.259, 6.199], [4.662, 8.83, 9.614], [1.886, 5.49, 13.476], [0.89, 6.191, 12.414], [10.271, 7.116, 8.414], [10.006, 3.238, 6.883], [8.428, 4.344, 15.335], [5.291, 9.943, 10.603], [5.298, 10.439, 6.201], [6.187, 5.07, 10.508], [6.381, 0.513, 11.105], [10.113, 4.796, 7.329], [2.876, 5.554, 7.035], [8.895, 7.682, 9.072], [6.674, 1.827, 10.154], [5.832, 0.72, 12.654], [1.777, 8.814, 15.727], [8.962, 9.413, 11.626], [2.22, 9.566, 11.684], [8.03, 8.326, 7.867], [3.774, 5.596, 11.113], [1.516, 6.285, 6.45], [1.886, 4.682, 18.393], [1.135, 0.186, 11.349], [4.183, 9.732, 8.366], [7.873, 10.489, 11.176], [0.881, 2.665, 6.234], [4.234, 6.1, 6.311], [9.348, 8.649, 10.254], [5.261, 2.025, 18.572], [3.366, 7.979, 10.029], [2.838, 6.463, 10.126], [3.01, 3.944, 6.841], [10.464, 6.344, 6.99], [6.355, 4.455, 5.627], [4.367, 0.51, 7.404], [8.334, 8.503, 12.763], [0.61, 0.621, 9.881], [6.521, 6.225, 9.444], [2.219, 2.569, 7.153], [7.271, 3.165, 6.041], [0.372, 2.164, 9.431], [5.813, 7.685, 9.526], [9.401, 7.14, 5.984], [5.075, 1.674, 8.307], [7.064, 10.097, 20.036], [9.059, 10.014, 23.896], [3.669, 7.178, 20.573], [0.338, 7.072, 20.692], [5.558, 8.551, 22.503], [9.161, 5.98, 19.972], [2.059, 0.774, 22.316], [2.059, 3.299, 22.504], [7.309, 0.808, 24.272], [9.21, 0.342, 17.032], [9.272, 9.869, 18.853], [5.424, 7.807, 18.821], [7.308, 7.432, 22.792], [3.807, 6.059, 24.264], [4.095, 10.123, 20.088], [1.286, 4.607, 15.257], [2.059, 10.016, 23.897], [3.81, 8.866, 24.324], [9.057, 0.768, 22.313], [5.66, 1.017, 20.238], [2.092, 2.276, 18.682], [7.347, 2.059, 20.711], [2.534, 3.014, 14.232], [7.435, 7.292, 20.465], [2.378, 0.378, 16.113], [3.809, 0.808, 24.267], [2.059, 8.549, 22.505], [8.087, 1.83, 16.218], [5.559, 6.025, 22.311], [3.614, 3.603, 17.869], [3.808, 2.184, 22.797], [9.058, 3.294, 22.508], [5.559, 4.768, 23.893], [7.306, 3.618, 24.322], [3.807, 7.435, 22.794], [8.891, 0.845, 20.183], [7.308, 8.866, 24.319], [7.632, 8.568, 18.702], [2.029, 7.312, 18.416], [0.31, 3.615, 24.322], [9.448, 7.388, 18.504], [5.56, 10.017, 23.896], [9.06, 8.545, 22.504], [0.306, 6.056, 24.272], [0.041, 3.518, 18.355], [3.765, 2.055, 20.741], [9.062, 6.018, 22.312], [0.502, 7.837, 17.07], [2.053, 6.023, 22.314], [3.809, 3.618, 24.322], [3.93, 4.723, 19.892], [1.89, 5.898, 20.051], [0.308, 7.429, 22.798], [0.18, 3.09, 13.428], [3.568, 8.576, 18.903], [9.286, 1.899, 18.532], [0.309, 8.865, 24.324], [7.308, 6.059, 24.264], [8.624, 0.969, 13.885], [2.058, 4.767, 23.896], [7.308, 2.181, 22.798], [0.291, 1.646, 20.67], [8.276, 3.31, 12.557], [0.309, 2.18, 22.796], [5.558, 3.3, 22.502], [8.96, 4.769, 18.174], [1.246, 0.732, 14.393], [1.645, 9.637, 19.538], [5.561, 0.774, 22.315], [9.059, 4.766, 23.896], [0.306, 0.806, 24.268], [0.399, 3.328, 16.424], [1.745, 1.584, 11.98], [5.245, 6.138, 15.115], [5.443, 4.829, 17.839], [9.278, 7.811, 14.386], [0.169, 4.615, 20.169], [3.767, 9.867, 17.365], [5.992, 0.683, 15.043], [7.102, 4.854, 20.128], [7.534, 6.792, 14.759], [3.073, 4.656, 16.159], [4.267, 4.276, 14.486], [6.092, 3.509, 15.382], [7.173, 5.174, 16.484], [1.926, 9.137, 13.647], [5.75, 6.573, 12.588], [0.728, 0.405, 17.137], [2.23, 0.851, 20.08], [5.461, 0.699, 17.0], [3.623, 1.965, 16.557], [9.518, 8.96, 16.125], [7.162, 9.968, 17.329], [7.209, 6.781, 17.494], [5.743, 8.712, 14.02], [0.284, 6.326, 15.869], [5.564, 5.919, 19.905], [7.541, 2.33, 14.346]]}, "run_times": ["melt and quench of 2 cells with the learned potential PET-MAD, 64 runs (170 atoms): 2,720 to 5,560 s each on 4 vCPUs (AMD EPYC, Intel Xeon).", "r²SCAN relaxation, 128 runs (170 atoms): 458 to 3,159 s each on 16 vCPUs (AMD EPYC, Intel Xeon).", "HSE06 single point, 4 runs (170 atoms): 828 to 1,350 s each on 16 vCPUs (AMD EPYC, Intel Xeon)."]}